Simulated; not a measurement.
{"formula": "K2AgAuCl6", "space_group": "C2/m", "property": "spin–orbit splittings at the band edges", "method": {"name": "r²SCAN with spin–orbit coupling", "program": "dft", "known_error": "In our tests on 11 semiconductors with no atom heavier than tellurium, r²SCAN's split-off energies were typically 5% under the measured ones (in Carrier and Wei, arXiv:cond-mat/0403409), while its gaps are usually too narrow, and its spin splittings have had only one test against measurement (Sakano et al., arXiv:1205.3005)."}, "notes": ["The bands, and so the gap, were made self-consistent with spin–orbit coupling, with no atom moved.", "The crystal has an inversion, which with time reversal keeps every level twofold, so no band's spins are split.", "Coordinates of k are in the reciprocal axes of the conventional cell.", "The remaining notes are on the crystal's structure and ground state.", "r²SCAN+rVV10 puts Cu's and Ag's filled d levels too high, so such a compound's gap is typically 1 to 2 eV too narrow, and can close."], "values": {"r²SCAN_gap_without_the_coupling_eV": 0.41, "r²SCAN_gap_with_the_coupling_eV": 0.44, "valence_top_at": "near k = (0, 0.25, 0)", "conduction_bottom_at": "zone-boundary point k = (0.5, 0.5, −0.5)", "valence_spin_splitting_meV": 0, "valence_spin_splitting_coefficient_α_eV_Å": 0, "conduction_spin_splitting_meV": 0, "conduction_spin_splitting_coefficient_α_eV_Å": 0}, "structure": {"cell": {"a": 9.841, "b": 10.106, "c": 6.981, "beta": 129.9}, "sites": [["K", "4g", 0, 0.2489, 0], ["Ag", "2c", 0, 0, 0.5], ["Au", "2d", 0, 0.5, 0.5], ["Cl", "4h", 0, 0.2676, 0.5], ["Cl", "4i", 0.1709, 0, 0.9472], ["Cl", "4i", 0.3264, 0, 0.6198]], "relaxed_in": "r²SCAN+rVV10", "starting_structure": "a calculated one from the Alexandria database"}, "ground_state": {"method": "r²SCAN+rVV10", "program": "dft", "energy_above_hull_meV_per_atom": 7, "magnetic_order": "none"}, "notes_on_the_results": {"notes": ["Without the coupling, neither edge is a threefold level that lies clear of the other bands, so no split-off energy is given."]}, "run_times": {"this_property": ["r²SCAN single point, 2 runs (10 atoms): 14 s (36 k-points) and 35 s (150 k-points) on 4 vCPUs (Intel Xeon).", "r²SCAN single point with band energies (10 atoms, 90 k-points, bands at 150 k-points): 20 s on 16 vCPUs (Intel Xeon).", "r²SCAN single point with band energies, 2 runs (10 atoms, 90 k-points): 23 s (bands at 15 k-points) and 28 s (bands at 31 k-points) on 4 vCPUs (Intel Xeon).", "r²SCAN+SOC single point with band energies (10 atoms, 60 k-points, with a search for the band edges over many further k-points): 23 s on 16 vCPUs (Intel Xeon).", "Together these used 18 vCPU-minutes."]}}